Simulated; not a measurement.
{"formula": "TiNi2Zn", "space_group": "P4/mmm", "property": "optical response and colour of a metal", "method": {"name": "r²SCAN", "program": "dft", "known_error": "In our tests on 21 metals, its reflectance near 633 nm missed the measured one by 4 percentage points in the median, but by 19 to 28 in copper, TiN and AuAl₂, and in an earlier test by 38 in VN."}, "notes": ["The spectrum is that of independent particles, without local fields or spin–orbit coupling. The free electrons' damping isn't calculated, but taken as 0.1 eV. The transitions between bands are smeared by 0.1 eV, and their lifetimes, which would smooth peaks and dips, are left out.", "A reflectance is a flat surface's at normal incidence, and the colour is that of its mirror reflection in daylight. They and ε are means over polarisations. The film is free-standing and has that mean ε, and the sunlight is AM1.5G. The sphere is far smaller than the wavelength, and a value for a range is a mean over photon energy. The dip is the lowest clear local minimum from 390 to 750 nm, and its place is only rough.", "The lowest plasmon is taken as the first energy at which ε₁ rises through zero with an ε₂ under 2, or under 5 if that zero is sharp. The strongest peak of energy loss can lie far higher. Over 8 eV ε₁ often grazes zero, so the plasmon can be many eV wide, and another zero could have counted. Its energy hasn't been tested against measurement."], "values": {"unscreened_plasma_energy_of_free_electrons_eV": 4.66, "least_unscreened_plasma_energy_over_polarisations_eV": 4.33, "polarisation_of_plasmon_and_onset": "none, as they are those of the mean ε", "lowest_plasmon_eV": 14.16, "interband_onset_eV": null, "reflectance_percent": {"450 nm": 47, "550 nm": 48, "633 nm": 48, "650 nm": 49}, "permittivity_at_633_nm": {"ε1": 4.1, "ε2": 18}, "dip_in_reflectance": {"wavelength_nm": 440, "reflectance_percent": 47}, "interband_ε2": {"0.5 eV": 54, "0.75 eV": 32, "1 eV": 22, "1.25 eV": 18, "1.5 eV": 16, "2 eV": 17, "3 eV": 18, "5 eV": 7.0}, "colour_CIELAB": {"L*": 75, "a*": -2, "b*": 0, "C*": 2}, "sunlight_absorbed_by_an_opaque_piece_percent": 45, "daylight_through_a_10_nm_film_percent": 25, "width_of_hyperbolic_range_eV": 0.0, "absorption_of_a_small_sphere_in_water_um2_per_um3": {"400 to 700 nm": 12, "700 to 1350 nm": 6.8}, "mean_interband_ε2_from_800_to_2500_nm": 26}, "structure": {"cell": {"a": 2.99, "c": 5.593}, "sites": [["Ti", "1a", 0, 0, 0], ["Ni", "2h", 0.5, 0.5, 0.2497], ["Zn", "1b", 0, 0, 0.5]], "relaxed_in": "r²SCAN", "starting_structure": "a calculated one from the Alexandria database"}, "ground_state": {"method": "r²SCAN", "program": "dft", "energy_above_hull_meV_per_atom": 61, "magnetic_order": "none"}, "notes_on_the_results": {"notes": ["The free electrons' plasma energy is 4.66 eV (4.8 across c and 4.3 along c). The mean ε₁ first rises through zero at 1.37 eV, but with an ε₂ of 17 that is too damped to count as a plasmon. The lowest zero that is sharp, or has little loss, is the plasmon at 14.16 eV.", "Up to 8 eV, the mean ε₂ of the transitions between bands has local peaks of 23 at 3.3 eV and 6.5 at 6.2 eV. It is already over 1 at 0.3 eV, the lowest energy that is looked at, so no onset is given. A clear window, in which it stays under 1 just above the plasmon, is looked for only where the plasmon lies under 5 eV.", "At 633 nm, depending on the polarisation, it reflects 50% across c and 43% along c, a contrast of 7 points.", "The absorption of a small sphere of it in water has no strong, clear peak between 0.5 and 5 eV, but rises to 75 μm² per μm³ by 5 eV. The sphere's plasmon needs ε₁ near −3.5 and a small ε₂.", "From 1.30 eV to 1.52 eV, ε₁ is negative for one polarisation and positive for another. But to count as hyperbolic it has to be larger in size than ε₂ in both, and no such range is 0.05 eV wide. Within that stretch it comes nearest at 1.41 eV, where ε is 3.1 + 17i across c and −2.9 + 16i along c.", "The remaining notes are on the crystal's structure and ground state.", "The crystal lies 61 meV per atom above another structure of this formula, one from the Materials Project in space group Fm-3m."]}, "run_times": {"this_property": ["r²SCAN single point with independent-particle optics (4 atoms, 1,152 k-points, 64 bands, k·p interpolation between the k-points): 53 s on 4 vCPUs (Intel Xeon)."]}}